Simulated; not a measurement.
{"formula": "Y2TiO5", "space_group": "Pnma", "property": "point defect", "of": {"defect": "interstitial O"}, "method": {"name": "r²SCAN supercell at one k-point, searched from several starting structures in PBEsol, relaxed in VASP, given its energies by single points in our DFT code, corrected for its size, and set against HSE06's band edges", "program": "VASP 6.6.1 for the supercells' structures, with our DFT code for their energies, our DFT code for the band edges and the permittivity, and pydefect 0.10.1 for the correction", "known_error": "This sort of defect wasn't checked systematically, but donors' levels deeper than 0.1 eV were 0.4 eV from measured ones on average, and anion vacancies' 0.6 eV; formation energies were 0.5 eV off for Schottky and Frenkel pairs, nearly all in halides, and a like calculation of neutral oxygen vacancies was 0.8 eV off. All those tests but the oxygen vacancies' had VASP's energies for the supercells, and not our DFT code's. The cells weren't relaxed again in our DFT code, which would usually change the energies only slightly."}, "notes": ["Charges from +2 to −2 were calculated, in a supercell of 96 atoms whose images lie 10.3 Å apart. There, at one mean-value k-point, away from Γ, VASP relaxed 17 defect structures with PBEsol, and then, with r²SCAN, the best at each charge that the defect held. A relaxation stops, often at its first step in the second functional, once it is predicted to gain under 4 meV more in the first or 8 meV in the second, and that gain is counted. One that runs out of steps may have up to 50 meV left. The size correction (after Kumagai and Oba) uses a static permittivity of 12.9 to 17.0 by axis.", "The remaining notes are on the crystal's structure and ground state.", "In a wide-gap oxide of Ti, V, Nb, Ta, Mo or W, the gap in r²SCAN is typically 0 to 15% below the measured edge of absorption, by our tests."], "caution": "Some of these results are doubtful; see the notes after them.", "structure": {"cell": {"a": 10.34, "b": 3.687, "c": 11.242}, "sites": [["Y", "4c", 0.1158, 0.25, 0.2232], ["Y", "4c", 0.1363, 0.25, 0.5563], ["Ti", "4c", 0.1735, 0.25, 0.8809], ["O", "4c", 0.0063, 0.25, 0.846], ["O", "4c", 0.2248, 0.25, 0.0429], ["O", "4c", 0.256, 0.25, 0.7299], ["O", "4c", 0.2653, 0.25, 0.3836], ["O", "4c", 0.4944, 0.25, 0.1052]], "relaxed_in": "r²SCAN", "starting_structure": "a calculated one from the Materials Project"}, "values": {"host_band_gap_eV": 5.19, "stable_charges": [1, 0, -2], "further_charges_may_be_stable": true, "transition_levels": [{"charges": "+1/0", "above_valence_band_eV": 0.23, "below_conduction_band_eV": 4.96}, {"charges": "0/-2", "above_valence_band_eV": 2.5, "below_conduction_band_eV": 2.69}], "formation_energy_with_fermi_level_at_valence_band_top_eV": {"+1": 1.32, "0": 1.55, "-2": 6.55}, "formation_energy_with_fermi_level_in_mid_gap_eV": 1.36, "growth_for_these_energies": {"favours_the_defect": "most", "chemical_potentials_from_elements_at_0_K_eV": {"O": -1.1}, "in_equilibrium_with": ["O₂ gas at 1000 K and 1 bar"]}, "opposite_growth": {"chemical_potentials_from_elements_at_0_K_eV": {"O": -4.97}, "in_equilibrium_with": ["solid Y₂O₃ from the Materials Project", "solid TiO from the Materials Project"], "adds_to_formation_energy_eV": 3.87}, "unpaired_electrons": {"+1": 1, "0": 0, "-2": 0}}, "ground_state": {"method": "r²SCAN", "program": "our DFT code", "energy_above_hull_meV_per_atom": 0, "magnetic_order": "none"}, "notes_on_the_results": {"notes": ["Aligned by the mean electrostatic potential, HSE06's valence-band top lies 0.74 eV below r²SCAN's, and its conduction-band bottom 0.60 eV above r²SCAN's, whose gap is 3.85 eV with the supercell's settings. Unless it is said below, a deep level stays put while those edges move, so its depth changes by that edge's shift.", "The formation energies and levels are from single points in our DFT code with r²SCAN, at the same k-point, on the structures that VASP relaxed: the perfect cell's and the defect's at charges of +2, +1, 0, −1 and −2, and also as the trapped hole distorts it. The elements' energies are our DFT code's too, as the chemical potentials are. The structures, the spins, the orbitals that decide which states count and the relaxation that follows a capture are VASP's. So are r²SCAN's own gap and band edges above, and the energy by which the perfect crystal traps a carrier, which therefore compares only roughly with the energies here.", "The level (0/−2) takes more than one electron at once (negative U), and there the charge −1 lies 0.25 eV higher with its hole self-trapped (and its self-interaction taken out).", "At a charge of −2, it has 2 Ti at 1.95 Å, 1 Y at 2.21 Å and 1 O at 2.35 Å. At a charge of 0, it has 1 O at 1.50 Å, and one O atom has moved 0.7 Å away from it. At a charge of +1, with one unpaired electron and 87% of the atoms' spin on four O, it has 1 O at 1.41 Å, and one O atom has moved 0.7 Å away from it.", "From its element at 0 K, whatever else that would form, it costs 1.10 eV less.", "The following capture's numbers are only for information, and aren't settled, since one of its two states is never stable. At a charge of −1 the defect can capture an electron from the conduction-band bottom, which frees 2.94 eV. The atoms then move, by 7.5 amu^½ Å in mass-weighted distance, and give 1.67 eV to phonons, so the emission peaks at 1.28 eV. Of that relaxation, 0.33 eV is the correction for the cell's size, mostly for the ions' polarisation beyond it. The motion and its forces are only those within the cell. By the forces that set off that motion, the phonons' mean energy is 58 meV, and so the Huang–Rhys factor is 29. That makes the band 0.73 eV wide at half its height in the cold, and 0.81 eV at 300 K. The two states' parabolas cross 0.24 eV up, which is the classical barrier to capture without light. Any error in HSE06's gap passes into these energies. This capture is at the level (−1/−2), 2.24 eV above the valence-band top and 2.94 eV below the conduction-band bottom. That isn't among the levels above, since the state at a charge of −1 misses being stable by 0.25 eV where it comes nearest. In that state the hole traps itself. It is shared by two O, which close from 2.47 to 2.13 Å and hold 50% and 30% of its orbital.", "These further numbers aren't settled. A state at a charge of +2 isn't counted, since this method can't put a further, loosely held hole on the same footing as the trapped first one. If it is counted, then by r²SCAN's own states, at +2, +1, 0, −1 and −2, without the trapped one, (+2/+1) lies 0.22 eV above the valence-band top.", "With the Fermi level at the valence-band top, the formation energy is 4.30 eV at a charge of −1. By these runs that charge is never stable.", "O₂ is taken as no richer than at 1000 K and 1 bar, and all else is at 0 K. With the Fermi level less than 1.91 eV below the conduction-band bottom its energy is below zero, so it would form until it had pushed the Fermi level back.", "The level (+1/0) lies inside r²SCAN's own valence band, and would leave the gap if it moved with that edge to HSE06's. By this method, the last hole at a charge of +1 is bound hardly more deeply, if at all, than one that traps itself in the perfect crystal, which gains 0.65 eV with its self-interaction avoided. So it may belong or pass to the host, and that charge may not be stable. Each charge's spin was chosen in PBEsol, at a k-point that splits degenerate levels, so a higher one may be the true one. Only its likeliest places were calculated, so a lower one may have been missed. Only the nearest neighbours are listed, so longer bonds may be left out. In such a compound of Ti, HSE06's gap may be too wide as well as too narrow, and the levels' depths err with it. The edges' error also passes into the formation energies of charged states, and of those with a shallow or localised carrier."]}, "run_times": {"this_property": ["Our DFT code, r²SCAN single point, 8 runs: from 18 s (32 atoms, 24 k-points) to 80 s (97 atoms, 1 k-point, charged cell) on 4 vCPUs, summing to 6.1 min.", "Our DFT code, HSE06 single point with band energies (32 atoms, 12 k-points, bands at 3 k-points): 1.8 min on 16 vCPUs (AMD EPYC).", "Our DFT code, r²SCAN single point with band energies, 2 runs (32 atoms, 48 k-points): 40 s (bands at 4 k-points) and 94 s (bands at 13 k-points) on 4 vCPUs.", "Our DFT code, r²SCAN DFPT Γ-point phonons, permittivity and Born charges with their ground state (32 atoms, 24 k-points, further k-points of its own for the field's response): 83 s on 16 vCPUs (AMD EPYC).", "pydefect, finite-size charge corrections, 24 runs: 2 to 8 s each on 4 vCPUs, summing to 79 s.", "Its runs, timed or not, include those on the perfect crystal, and any on an element, but not those behind its hull of competing phases."]}}